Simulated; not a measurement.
{"formula": "Mn4CoAl5", "space_group": "P4/mmm", "property": "magnetic moments under pressure", "method": {"name": "r²SCAN, from cells of slightly less and more volume with the shape and atoms relaxed, at 0 K", "program": "dft", "known_error": "In our tests of r²SCAN on three strongly magnetic metals, the net moment's fall with pressure was within 12% of the measured one in two of them, but three times too small in YFe₂, and in 29 crystals whose d ln m/d ln V was 1 or more, another meta-GGA found no magnetic order in half, and typically differed by a factor of two in the rest."}, "notes": ["r²SCAN can give V, Cr or Mn moments that are too large, or that the real metal lacks, and may then make it far too soft. In one test, on ten metals in which a third or more of the atoms were of those elements and had at least 1 μB, three bulk moduli were 24 to 43% below the measured ones, and the rest within 18%.", "The remaining notes are on the crystal's structure and ground state.", "r²SCAN puts the magnetic metals Cr, Fe and Co too low in energy beside many of their compounds, so one that has been made can seem unstable, most of all where that element is among its competing phases.", "r²SCAN can give a metal moments that are too large, or that the real one lacks, and can choose the wrong order.", "r²SCAN's large moments on Mn made several metals' volumes over 5% too large in our tests."], "structure": {"cell": {"a": 2.798, "c": 17.055}, "sites": [["Mn", "2g", 0, 0, 0.1869], ["Mn", "2g", 0, 0, 0.3954], ["Co", "1a", 0, 0, 0], ["Al", "1d", 0.5, 0.5, 0.5], ["Al", "2h", 0.5, 0.5, 0.0834], ["Al", "2h", 0.5, 0.5, 0.2905]], "relaxed_in": "r²SCAN", "starting_structure": "a calculated one from the Alexandria database"}, "values": {"log_moment_slope_with_log_volume": 1.52, "hydrostatic_bulk_modulus_GPa": 97.1}, "ground_state": {"method": "r²SCAN", "program": "dft", "energy_above_hull_meV_per_atom": 9, "magnetic_order": "antiferromagnetic"}, "notes_on_the_results": {"notes": ["With 2% less and more volume (steps of 0.02 in ln V), and the shape and atoms relaxed, in the same magnetic order, the pressure changes by +2.01 and −1.87 GPa, which is a bulk modulus of 97.1 GPa. Each 1% of volume changes a by 0.28% and c by 0.44%.", "The integral of the spin density's size, which is 1.44 μB per atom, changes by −3.11% when squeezed and by +2.97% when stretched, so d ln m/d ln V is 1.52."]}, "run_times": {"this_property": ["r²SCAN relaxation in a fixed cell, 7 runs (20 atoms, 324 k-points, spin-polarised): from 22 s (2 steps) to 54 s (3 steps) on 16 vCPUs, summing to 3.6 min."]}}